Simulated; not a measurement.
{"formula": "Sn5Te4S", "space_group": "R3m", "property": "lattice thermal conductivity", "of": {"temperature_K": 300}, "method": {"name": "the phonons' Boltzmann equation by relaxation times, with three-phonon and isotope scattering but none by electrons, and wave-like tunnelling between branches, on forces from r²SCAN+rVV10", "program": "The DFT code and phono3py 4.13, with our own scripts for the force constants", "known_error": "In our tests near 300 K, some in PBEsol, crystals that were too anharmonic for this method or had imaginary modes came out at 0.3 to 4 times the measured value."}, "notes": ["Te and S are ordered here on sites with like surroundings, over which a real sample may mix them at random. The conductivity is the ordered model's. Scattering by disorder is left out, so the disordered alloy's may be several times lower, above all where it mixes unlike masses.", "The values leave out spin–orbit coupling."], "caution": "Some of these results are doubtful; see the notes after them.", "structure": {"cell": {"a": 4.398, "c": 53.9}, "sites": [["Sn", "3a", 0, 0, 0], ["Sn", "3a", 0, 0, 0.1944], ["Sn", "3a", 0, 0, 0.3886], ["Sn", "3a", 0, 0, 0.5972], ["Sn", "3a", 0, 0, 0.7915], ["Te", "3a", 0, 0, 0.0882], ["Te", "3a", 0, 0, 0.2967], ["Te", "3a", 0, 0, 0.4911], ["Te", "3a", 0, 0, 0.8939], ["S", "3a", 0, 0, 0.6918]], "relaxed_in": "r²SCAN+rVV10", "starting_structure": "a calculated one, made by putting other elements into a structure from the Materials Project or the Crystallography Open Database and relaxing it with the learned potential PET-OMat"}, "values": {"conductivity_W_per_m_K": null}, "ground_state": {"method": "r²SCAN+rVV10", "program": "dft", "energy_above_hull_meV_per_atom": 29, "magnetic_order": "none"}, "notes_on_the_results": {"notes": ["The conductivity isn't settled, since the fitted force constants give imaginary phonons, among them one of 32i cm⁻¹ at Γ, moving the atoms mostly perpendicular to c, with 51% of its kinetic energy on Sn (21% on Sn1 and 20% on Sn3), 37% on Te (12% on Te2) and 12% on S, so the crystal may be unstable at 0 K in this method, though the error from the fit or the k-points can be as large in a soft mode.", "With the imaginary modes simply left out, phono3py gives 0.40 W/(m K) at 300 K, as a mean over directions, with principal values from 0.39 to 0.41. That is by relaxation times and tunnelling, and without four-phonon scattering. It may be far off, and counts as no value. In our test in DFT, five real crystals with modes of up to 110i cm⁻¹ came out at 0.3 to 1.9 times their measured conductivities.", "As calculated, the crystal has no gap, or one of under 0.1 eV. Heat that electrons carry, which is most of a good metal's, is left out, and so is their scattering of phonons. An element's sites are numbered in the order in which the structure lists them.", "Its harmonic spectrum, by frozen waves, isn't settled, since in the runs for the forces the crystal didn't keep the energy or the gap with which it relaxed. So its stability isn't known, and the same may have spoilt the numbers here.", "The remaining notes are on the crystal's structure and ground state.", "In r²SCAN+rVV10, a gap as narrow as this crystal's is often half the real one, or less."]}, "run_times": {"this_property": ["Drawing of randomly displaced supercells: 2 s on 4 vCPUs (AMD EPYC).", "r²SCAN+rVV10 single point, 83 runs: from 46 s (30 atoms, 32 k-points) to 8.1 min (50 atoms, 24 k-points) on 4 vCPUs, summing to 3.1 h.", "r²SCAN+rVV10 single point, 7 runs: from 3 s (30 atoms, 36 k-points) to 4 s (50 atoms, 32 k-points) on one H100 GPU, summing to 26 s.", "r²SCAN+rVV10 single point, 56 runs: from 16 s (30 atoms, 36 k-points) to 88 s (50 atoms, 24 k-points) on 16 vCPUs, summing to 33 min.", "phono3py, harmonic phonons, after a fit of force constants to given forces (10 atoms, 867 q-points): 74 s on 16 vCPUs (AMD EPYC).", "phono3py, phonon Boltzmann transport by relaxation times with three-phonon scattering, after a fit of force constants to given forces (10 atoms, 867 q-points): 1.7 min on 16 vCPUs (AMD EPYC).", "Together these used 22 vCPU-hours and 26 s of an H100."]}}